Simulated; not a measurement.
{"formula": "BaSO4", "space_group": "Pnma", "property": "point defect", "of": {"defect": "Cl on O's site", "site": ["O", "4c", 0.1851, 0.25, 0.5502]}, "method": {"name": "HSE06 supercell at one k-point, with the atoms held where r²SCAN left them after a search in PBEsol, and corrected for its size", "program": "VASP 6.6.1, with our DFT code for the band gap and the permittivities, and pydefect 0.10.1 for the correction", "known_error": "Twenty donors' levels were 0.13 eV from measured ones on average, but the eight deeper than 0.1 eV were 0.3 off and the worst 1.2; it binds localised holes less deeply than our study in r²SCAN, by up to 2 eV in the widest gaps."}, "notes": ["Only the nearest neighbours are listed, so longer bonds may be left out.", "The remaining notes are on the crystal's structure and ground state.", "The gap in r²SCAN is typically 20 to 30% too narrow, by our tests."], "caution": "Some of these results are doubtful; see the notes after them.", "values": {"host_band_gap_eV": 8.12, "stable_charges": [1, -1], "transition_levels": [{"charges": "+1/-1", "above_valence_band_eV": 3.49, "below_conduction_band_eV": 4.63}]}, "structure": {"cell": {"a": 8.905, "b": 5.454, "c": 7.177}, "sites": [["Ba", "4c", 0.1845, 0.25, 0.1578], ["S", "4c", 0.0635, 0.25, 0.6906], ["O", "4c", 0.1851, 0.25, 0.5502], ["O", "4c", 0.4135, 0.25, 0.8941], ["O", "8d", 0.0807, 0.0291, 0.8115]], "relaxed_in": "r²SCAN", "starting_structure": "a measured one from the Crystallography Open Database"}, "ground_state": {"method": "r²SCAN", "program": "our DFT code", "energy_above_hull_meV_per_atom": 0, "magnetic_order": "none"}, "notes_on_the_results": {"notes": ["Charges from +1 to −1 were calculated, in a supercell of 96 atoms whose images lie 11.4 Å apart. There, at one mean-value k-point, away from Γ, VASP relaxed 13 defect structures with PBEsol, and then, with r²SCAN, the best at each charge that the defect held. A relaxation stops, often at its first step in the second functional, once it is predicted to gain under 4 meV more in the first or 8 meV in the second, and that gain is counted. One that runs out of steps may have up to 50 meV left. The size correction (after Kumagai and Oba) uses a static permittivity of 8.5 to 16.0 by axis. Of three sites it is on the one that is lowest at a charge of +1, by 0.12 and 0.23 eV in PBEsol. Its other charges were started only there, and on another site its levels may differ.", "VASP then ran HSE06 on four of the defect's structures and on the perfect cell, with the atoms held. Those are the states that were stable in r²SCAN or might become so, and the hybrid hasn't tested any other charge. The valence-band top is the perfect cell's highest level, moved by r²SCAN's step from its k-point to the true top, and the gap of 8.1 eV is HSE06's by our DFT code.", "As the Fermi level rises through the gap, the defect's charge goes from +1 to −1. (+1/−1) lies 3.49 eV above the valence-band top and 4.63 eV below the conduction-band bottom. It takes more than one electron at once (negative U), and there the charge 0 lies 0.27 eV higher.", "Counting from the valence-band top, the study from r²SCAN's energies, in the same gap, has (+1/0) unsettled at 3.07 eV; (0/−1) at 3.76 eV. That study's energy at a charge of 0 isn't plain r²SCAN's, whose self-interaction tends to spread a carrier. The trapped hole's energy is taken from its orbital, as calculated in the same structure without that carrier.", "At a charge of +1, it has 1 S at 2.05 Å, where O had 1 S at 1.48 Å, and lies 0.4 Å off the site. At a charge of −1, it has 7 O at 2.75 to 3.14 Å, 2 S at 2.85 to 3.15 Å and 4 Ba at 2.93 to 3.35 Å, where O had 1 S at 1.48 Å, 3 O at 2.41 to 3.20 Å and 3 Ba at 2.82 to 3.06 Å, and lies 1.2 Å off the site, and one O atom has moved 0.8 Å away from the defect's site.", "At a charge of −1, HSE06 leaves a force of 0.7 eV/Å, net of any in the perfect cell, on an atom, so that state might gain up to some tenths of an eV by relaxing. With self-interaction taken out, the study in r²SCAN traps a hole 3.76 eV from the valence-band top, at a charge of 0. Methods can differ by half an eV or more on such a carrier, even on one structure.", "HSE06 often makes so wide a gap too narrow, by a few tenths of an eV or, in the widest, by over 2 eV, so levels may lie further from one edge or both than is given, and one just inside the true gap may be missed.", "The remaining notes are on the crystal's structure and ground state.", "Learned potentials relaxed some other structures of this formula and put them higher, and DFT didn't calculate them, so one may still be lower."]}, "run_times": {"this_property": ["Our DFT code, r²SCAN single point (24 atoms, 36 k-points): 12 s on 4 vCPUs (AMD EPYC).", "Our DFT code, HSE06 single point with band energies (24 atoms, 16 k-points, bands at 2 k-points): 74 s on 16 vCPUs (AMD EPYC).", "Our DFT code, r²SCAN single point with band energies (24 atoms, 64 k-points, bands at 4 k-points): 21 s on 4 vCPUs (AMD EPYC).", "Our DFT code, r²SCAN DFPT Γ-point phonons, permittivity and Born charges with their ground state (24 atoms, 36 k-points, further k-points of its own for the field's response): 50 s on 16 vCPUs (AMD EPYC).", "pydefect, finite-size charge corrections, 18 runs: 2 to 3 s each on 4 vCPUs, summing to 40 s.", "Its runs, timed or not, include those on the perfect crystal, and the semilocal search for the defect's structures."]}}